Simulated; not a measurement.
{"formula": "CuBSe2", "space_group": "I-42d", "property": "point defect", "of": {"defect": "Mg on Cu's site"}, "method": {"name": "r²SCAN supercell at one k-point, searched from several starting structures in PBEsol, corrected for its size, and set against HSE06's band edges", "program": "VASP 6.6.1, with our DFT code for the band edges and the permittivity, and pydefect 0.10.1 for the correction", "known_error": "Twenty donors' levels were 0.15 eV from measured ones on average, but the seven deeper than 0.1 eV were 0.4 off and the worst 1.4; formation energies were 0.5 eV off for Schottky and Frenkel pairs, nearly all in halides, and a like calculation of neutral oxygen vacancies was 0.8 eV off."}, "notes": ["Charges from +1 to −1 were calculated, in a supercell of 48 atoms whose images lie 9.7 Å apart. There, at one mean-value k-point, away from Γ, VASP relaxed ten defect structures with PBEsol, and then, with r²SCAN, the best at each charge that the defect held. A relaxation stops, often at its first step in the second functional, once it is predicted to gain under 4 meV more in the first or 8 meV in the second, and that gain is counted. One that runs out of steps may have up to 50 meV left. The size correction (after Kumagai and Oba) uses a static permittivity of 9.9.", "This Mg has its usual valence at a charge of +1, so at −1 the last electrons may be trapped on the host's atoms beside it, or lie in its own 3s shell. Only the nearest neighbours are listed, so longer bonds may be left out.", "The remaining notes are on the crystal's structure and ground state.", "r²SCAN puts Cu's and Ag's filled d levels too high, so such a compound's gap is typically 0.6 to 1.1 eV too narrow, and can close."], "caution": "Some of these results are doubtful; see the notes after them.", "values": {"host_band_gap_eV": 2.39, "stable_charges": [1, -1], "transition_levels": [{"charges": "+1/-1", "above_valence_band_eV": 1.86, "below_conduction_band_eV": 0.53}], "formation_energy_with_fermi_level_at_valence_band_top_eV": {"+1": 0.69, "0": 2.93, "-1": 4.42}, "formation_energy_with_fermi_level_in_mid_gap_eV": 1.89, "growth_for_these_energies": {"favours_the_defect": "most", "chemical_potentials_from_elements_at_0_K_eV": {"Mg": -2.63, "Cu": -0.13}, "in_equilibrium_with": ["the phases into which the crystal would decompose, in its place", "solid BSe from our own calculations", "solid MgSe from the Materials Project"]}}, "structure": {"cell": {"a": 5.287, "c": 9.67}, "sites": [["Cu", "4a", 0, 0, 0], ["B", "4b", 0, 0, 0.5], ["Se", "8d", 0.2963, 0.25, 0.125]], "relaxed_in": "r²SCAN", "starting_structure": "a calculated one from the Materials Project"}, "ground_state": {"method": "r²SCAN", "program": "our DFT code", "energy_above_hull_meV_per_atom": 42, "magnetic_order": "none"}, "notes_on_the_results": {"notes": ["Aligned by the mean electrostatic potential, HSE06's valence-band top lies 0.58 eV below r²SCAN's, and its conduction-band bottom 0.10 eV above r²SCAN's, whose gap is 1.72 eV with the supercell's settings. Unless it is said below, a deep level stays put while those edges move, so its depth changes by that edge's shift.", "The level (+1/−1) takes more than one electron at once (negative U), and there the charge 0 lies 0.38 eV higher.", "At a charge of +1, it has 4 Se at 2.50 Å, where Cu had 4 Se at 2.38 Å. At a charge of −1, it has 1 B at 2.33 Å, 4 Se at 2.45 to 2.64 Å and 1 Cu at 2.95 Å, where Cu had 4 Se at 2.38 Å, and one B atom has moved 1.4 Å towards the defect's site.", "These energies put the crystal 42 meV per atom above its competing phases of other formulas, so it is taken as level with them, which narrows the chemical potentials' range or fixes them.", "At a charge of −1 the defect can capture a hole from the valence-band top, which frees 1.48 eV. Its luminescence isn't settled, since the defect has no clear centre, which the size correction needs for a change of charge with the atoms held, so these numbers are only for information. The atoms then move, and give 0.57 eV to phonons, so the emission peaks at 0.91 eV. Of that relaxation, 0.15 eV is the correction for the cell's size, mostly for the ions' polarisation beyond it. The motion and its forces are only those within the cell. By the forces that set off that motion, the phonons' mean energy is 34 meV, and so the Huang–Rhys factor is 17. That makes the band 0.33 eV wide at half its height in the cold, and 0.43 eV at 300 K. The two states' parabolas cross 0.37 eV up, which is the classical barrier to capture without light. Any error in HSE06's gap passes into these energies. This capture is at the level (0/−1), 1.48 eV above the valence-band top and 0.91 eV below the conduction-band bottom. That isn't among the levels above, since the state at a charge of 0 misses being stable by 0.38 eV where it comes nearest. In that state, with one unpaired electron and 61% of the atoms' spin on two B, it has 4 Se at 2.45 to 2.53 Å, where Cu had 4 Se at 2.38 Å. Stiff modes rule the phonons' mean energy, and far softer ones may rule the atoms' motion, so that Huang–Rhys factor can't be trusted. In our tests in GaN, this method's emission peaks were 0.15 to 0.9 eV too low.", "At a charge of −1 each of the search's usual starting structures that settled in PBEsol left the extra electrons in its conduction band, which lies too low, or just below it, in an orbital that reaches far from the defect. In the perfect supercell, the best of nine other k-points puts the lowest empty level 0.34 eV higher than the usual one does. So four distorted starting structures were relaxed again at that k-point, whose total energies can't be set against the usual one's. The lowest structure that kept those electrons localised was relaxed in r²SCAN at the usual k-point, and kept them there too. Their orbital's largest share, 25%, is on one Cu. In that structure one Cu and one B have closed up from 3.74 to 2.09 Å apart, and have 25% and 17% of the orbital.", "Where this defect's charge is −1, an atom has left its site, or a carrier lies some way off, so the defect has no clear centre. The size correction's point charge is then put at whichever of several places, among the defect's parts, makes the correction largest. One point charge describes so extended a defect only roughly, so that energy and its levels are less sure."]}, "run_times": {"this_property": ["Our DFT code, r²SCAN single point (8 atoms, 75 k-points): 4 s on 4 vCPUs (AMD EPYC).", "Our DFT code, HSE06 single point with band energies (8 atoms, 75 k-points, bands at 2 k-points): 17 s on 16 vCPUs (AMD EPYC).", "Our DFT code, r²SCAN single point with band energies (8 atoms, 147 k-points, bands at 4 k-points): 13 s on 4 vCPUs (AMD EPYC).", "Our DFT code, r²SCAN DFPT Γ-point phonons, permittivity and Born charges with their ground state (8 atoms, 5×5×5 k-mesh, 5×5×5 k-mesh for the density and further k-points of its own for the field's response): 31 s on 16 vCPUs (Intel Xeon).", "pydefect, finite-size charge corrections, 11 runs: 2 to 3 s each on 4 vCPUs, summing to 24 s.", "Its runs, timed or not, include those on the perfect crystal, and any on an element, but not those behind its hull of competing phases."]}}